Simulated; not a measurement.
{"series": "Core levels after adsorption of Si(OEt)4 on the metals, nitrides and oxides that meet in selective deposition", "what_changes": "the surface", "about": "These values are gathered from the members' own records, and the series may have further members that aren't given here. A pair of members is compared in the methods that have both. The methods disagree on it if two put it in opposite orders, each by more than any stated margin, and it's otherwise too close to tell if one is within that margin. Signs are counted likewise. A percentage is null where the mean size is within the margin. Agreement between methods doesn't show that they're right.", "quantities": [{"quantity": "Si 2p3/2 binding energy from the Fermi level, in eV", "methods_and_checks": ["Plane-wave PAW DFT in VASP 6.6.1, as the difference of total energies with and without a core hole, corrected on a surface for the hole's periodic images. Each functional takes the same structure, which r²SCAN+rVV10 in our DFT code relaxed, mostly from a learned potential's proposal. Each element's binding energies are tied to one measured line, so the functionals' agreement on their size shows little, and it's their changes between members that test them. The runs have a frozen core, and on our test molecules r²SCAN's 2p shifts of Al, Si, P and S were on average 6 to 7% larger than all-electron PySCF's, by up to 0.6 eV, and some metals' were off by as large a share or more. A small shift whose initial- and final-state parts nearly cancel can be off by a larger one. A member with unlike atoms of an element gives the sort that its note names. Unless the quantity names an element, that atom can be of another element from one member to the next, as the one that binds comes first. Outside metals each face has its own zero, its vacuum level, so a change of binding energy between faces includes that of their potentials, and spectra wouldn't show it as it stands. Members can differ in their site and coverage, and their own records have the known errors."], "members": [{"member": "bare Cu(111)", "note": "2p3/2 of Si in Si(OEt)4, bonded to 4 O; its sort is unchecked against measurements", "r²SCAN": 103.05, "RPBE": 102.91, "PBEsol": 102.74}, {"member": "bare Ru(0001)", "note": "2p3/2 of Si in Si(OEt)4, bonded to 4 O; its own record has a doubt; its sort is unchecked against measurements. With a hole in every cell the work function is under 2 eV, so the species probably draws too many electrons.", "r²SCAN": 103.53, "RPBE": 103.32, "PBEsol": 103.19}, {"member": "Ru(0001), with a quarter layer of O in hcp hollows (2×2)", "note": "2p3/2 of Si in Si(OEt)4, bonded to 4 O; its own record has a doubt; its sort is unchecked against measurements. With a hole in every cell the work function is under 2 eV, so the species probably draws too many electrons.", "r²SCAN": 102.89, "RPBE": 102.76, "PBEsol": 102.61}, {"member": "bare Mo(110)", "note": "2p3/2 of Si in Si(OEt)4, bonded to 4 O, and to Mo of the surface; its own record has a doubt; its sort is unchecked against measurements", "r²SCAN": 101.57, "RPBE": 101.51, "PBEsol": 101.49}, {"member": "Mo(110), with half a layer of O in threefold hollows (2×1)", "note": "2p3/2 of Si in Si(OEt)4, bonded to 4 O; its sort is unchecked against measurements", "r²SCAN": 103.01, "RPBE": 102.89, "PBEsol": 102.76}, {"member": "bare W(110)", "note": "2p3/2 of Si in Si(OEt)4, bonded to 4 O, and to W of the surface; its own record has a doubt; its sort is unchecked against measurements", "r²SCAN": 101.67, "RPBE": 101.61, "PBEsol": 101.6}, {"member": "bare TiN(100)", "note": "2p3/2 of Si in Si(OEt)4, bonded to 4 O, and to N of the surface; its own record has a doubt; its sort is unchecked against measurements. With a hole in every cell the work function is under 2 eV, so the species probably draws too many electrons.", "r²SCAN": 103.27, "RPBE": 103.03, "PBEsol": 102.94}], "agreement": {"margin": 0.1, "all methods": {"on_each_member's_sign": {"agree": 7, "disagree": 0}, "on_each_pair's_order": {"agree": 19, "disagree": 0, "too_close_to_tell": 2}}, "RPBE against r²SCAN": {"on_each_member's_sign": {"agree": 7, "disagree": 0}, "on_each_pair's_order": {"agree": 19, "disagree": 0, "too_close_to_tell": 2}, "mean_difference": -0.137, "mean_absolute_difference_as_percent_of_the_mean_size": 0.1, "mean_absolute_difference_in_changes_between_members_as_percent_of_their_mean_size": 9.3}, "PBEsol against r²SCAN": {"on_each_member's_sign": {"agree": 7, "disagree": 0}, "on_each_pair's_order": {"agree": 19, "disagree": 0, "too_close_to_tell": 2}, "mean_difference": -0.237, "mean_absolute_difference_as_percent_of_the_mean_size": 0.2, "mean_absolute_difference_in_changes_between_members_as_percent_of_their_mean_size": 14.8}}}, {"quantity": "shift from free Si(OEt)4's Si bonded to 4 O, in eV", "methods_and_checks": ["Plane-wave PAW DFT in VASP 6.6.1, as the difference of total energies with and without a core hole, corrected on a surface for the hole's periodic images. Each functional takes the same structure, which r²SCAN+rVV10 in our DFT code relaxed, mostly from a learned potential's proposal. Each element's binding energies are tied to one measured line, so the functionals' agreement on their size shows little, and it's their changes between members that test them. The runs have a frozen core, and on our test molecules r²SCAN's 2p shifts of Al, Si, P and S were on average 6 to 7% larger than all-electron PySCF's, by up to 0.6 eV, and some metals' were off by as large a share or more. A small shift whose initial- and final-state parts nearly cancel can be off by a larger one. A member with unlike atoms of an element gives the sort that its note names. Unless the quantity names an element, that atom can be of another element from one member to the next, as the one that binds comes first. Outside metals each face has its own zero, its vacuum level, so a change of binding energy between faces includes that of their potentials, and spectra wouldn't show it as it stands. Members can differ in their site and coverage, and their own records have the known errors."], "members": [{"member": "bare Cu(111)", "note": "2p3/2 of Si in Si(OEt)4, bonded to 4 O; counted from free Si(OEt)4's Si bonded to 4 O; its sort is unchecked against measurements", "r²SCAN": 0.4, "RPBE": 0.21, "PBEsol": 0.31}, {"member": "bare Ru(0001)", "note": "2p3/2 of Si in Si(OEt)4, bonded to 4 O; counted from free Si(OEt)4's Si bonded to 4 O; its own record has a doubt; its sort is unchecked against measurements. With a hole in every cell the work function is under 2 eV, so the species probably draws too many electrons.", "r²SCAN": 1.08, "RPBE": 0.88, "PBEsol": 1.01}, {"member": "Ru(0001), with a quarter layer of O in hcp hollows (2×2)", "note": "2p3/2 of Si in Si(OEt)4, bonded to 4 O; counted from free Si(OEt)4's Si bonded to 4 O; its own record has a doubt; its sort is unchecked against measurements. With a hole in every cell the work function is under 2 eV, so the species probably draws too many electrons.", "r²SCAN": 0.6, "RPBE": 0.47, "PBEsol": 0.56}, {"member": "bare Mo(110)", "note": "2p3/2 of Si in Si(OEt)4, bonded to 4 O, and to Mo of the surface; counted from free Si(OEt)4's Si bonded to 4 O; its own record has a doubt; its sort is unchecked against measurements", "r²SCAN": -1.3, "RPBE": -1.35, "PBEsol": -1.13}, {"member": "Mo(110), with half a layer of O in threefold hollows (2×1)", "note": "2p3/2 of Si in Si(OEt)4, bonded to 4 O; counted from free Si(OEt)4's Si bonded to 4 O; its sort is unchecked against measurements", "r²SCAN": 0.61, "RPBE": 0.48, "PBEsol": 0.56}, {"member": "bare W(110)", "note": "2p3/2 of Si in Si(OEt)4, bonded to 4 O, and to W of the surface; counted from free Si(OEt)4's Si bonded to 4 O; its own record has a doubt; its sort is unchecked against measurements", "r²SCAN": -0.92, "RPBE": -1.01, "PBEsol": -0.85}, {"member": "bare TiN(100)", "note": "2p3/2 of Si in Si(OEt)4, bonded to 4 O, and to N of the surface; counted from free Si(OEt)4's Si bonded to 4 O; its own record has a doubt; its sort is unchecked against measurements. With a hole in every cell the work function is under 2 eV, so the species probably draws too many electrons.", "r²SCAN": -1.53, "RPBE": -1.65, "PBEsol": -1.51}, {"member": "β-Si₃N₄(0001) with 6.0 NH₂ and 6.0 NH per nm²", "note": "2p3/2 of Si in Si(OEt)4 (which has no bond to the surface), bonded to 4 O; counted from free Si(OEt)4's Si bonded to 4 O; its sort is unchecked against measurements", "r²SCAN": -0.6, "HSE06": -0.61, "PBEsol": -0.64}, {"member": "hydroxylated α-Al₂O₃(0001), with 15.3 bridging OH per nm²", "note": "2p3/2 of Si in Si(OEt)4 (which has no bond to the surface), bonded to 4 O; counted from free Si(OEt)4's Si bonded to 4 O; its sort is unchecked against measurements", "r²SCAN": -0.45, "HSE06": -0.46, "PBEsol": -0.49}, {"member": "hydroxylated monoclinic HfO₂(-111), with 2.3 terminal OH and 2.3 bridging OH per nm²", "note": "2p3/2 of Si in Si(OEt)4, bonded to 4 O, and to 2 O of the surface; counted from free Si(OEt)4's Si bonded to 4 O; its sort is unchecked against measurements", "r²SCAN": -0.06, "HSE06": -0.07, "PBEsol": -0.17}, {"member": "amorphous SiO₂ with 4.1 OH per nm²", "note": "2p3/2 of Si in Si(OEt)4 (which has no bond to the surface), bonded to 4 O; counted from free Si(OEt)4's Si bonded to 4 O; its sort is unchecked against measurements", "r²SCAN": 0.49, "HSE06": 0.49, "PBEsol": 0.45}, {"member": "α-cristobalite SiO₂(101) with 4.9 single silanols per nm²", "note": "2p3/2 of Si in Si(OEt)4 (which has no bond to the surface), bonded to 4 O; counted from free Si(OEt)4's Si bonded to 4 O; its sort is unchecked against measurements", "r²SCAN": 0.88, "HSE06": 0.88, "PBEsol": 0.84}, {"member": "amorphous SiO₂ with 4.1 Si–CH₃ per nm²", "note": "2p3/2 of Si in Si(OEt)4 (which has no bond to the surface), bonded to 4 O; counted from free Si(OEt)4's Si bonded to 4 O; its sort is unchecked against measurements", "r²SCAN": -0.62, "HSE06": -0.62, "PBEsol": -0.66}, {"member": "α-cristobalite SiO₂(101) with 2.4 OSiMe₃ and 2.4 OH per nm²", "note": "2p3/2 of Si in Si(OEt)4 (which has no bond to the surface), bonded to 4 O; counted from free Si(OEt)4's Si bonded to 4 O; its sort is unchecked against measurements", "r²SCAN": -0.21, "HSE06": -0.21, "PBEsol": -0.25}], "agreement": {"margin": 0.1, "all methods": {"on_each_member's_sign": {"agree": 13, "disagree": 0, "too_close_to_tell": 1}, "on_each_pair's_order": {"agree": 87, "disagree": 0, "too_close_to_tell": 4}}, "PBEsol against r²SCAN": {"on_each_member's_sign": {"agree": 13, "disagree": 0, "too_close_to_tell": 1}, "on_each_pair's_order": {"agree": 87, "disagree": 0, "too_close_to_tell": 4}, "mean_difference": -0.0243, "mean_absolute_difference_as_percent_of_the_mean_size": 8.8, "mean_absolute_difference_in_changes_between_members_as_percent_of_their_mean_size": 7.1}, "RPBE against r²SCAN": {"on_each_member's_sign": {"agree": 7, "disagree": 0}, "on_each_pair's_order": {"agree": 20, "disagree": 0, "too_close_to_tell": 1}, "mean_difference": -0.13, "mean_absolute_difference_as_percent_of_the_mean_size": 14.1, "mean_absolute_difference_in_changes_between_members_as_percent_of_their_mean_size": 5.0}, "HSE06 against r²SCAN": {"on_each_member's_sign": {"agree": 6, "disagree": 0, "too_close_to_tell": 1}, "on_each_pair's_order": {"agree": 20, "disagree": 0, "too_close_to_tell": 1}, "mean_difference": -0.00429, "mean_absolute_difference_as_percent_of_the_mean_size": 0.9, "mean_absolute_difference_in_changes_between_members_as_percent_of_their_mean_size": 0.8}}}, {"quantity": "O 1s binding energy from the Fermi level, in eV", "methods_and_checks": ["Plane-wave PAW DFT in VASP 6.6.1, as the difference of total energies with and without a core hole, corrected on a surface for the hole's periodic images. Each functional takes the same structure, which r²SCAN+rVV10 in our DFT code relaxed, mostly from a learned potential's proposal. Each element's binding energies are tied to one measured line, so the functionals' agreement on their size shows little, and it's their changes between members that test them. The runs have a frozen core, and on our test molecules r²SCAN's 2p shifts of Al, Si, P and S were on average 6 to 7% larger than all-electron PySCF's, by up to 0.6 eV, and some metals' were off by as large a share or more. A small shift whose initial- and final-state parts nearly cancel can be off by a larger one. A member with unlike atoms of an element gives the sort that its note names. Unless the quantity names an element, that atom can be of another element from one member to the next, as the one that binds comes first. Outside metals each face has its own zero, its vacuum level, so a change of binding energy between faces includes that of their potentials, and spectra wouldn't show it as it stands. Members can differ in their site and coverage, and their own records have the known errors."], "members": [{"member": "bare Cu(111)", "note": "1s of O in Si(OEt)4, bonded to C and Si, and to Cu of the surface; its sort is unchecked against measurements", "r²SCAN": 532.69, "RPBE": 532.63, "PBEsol": 532.66}, {"member": "bare Ru(0001)", "note": "1s of O in Si(OEt)4, bonded to C and Si, and to Ru of the surface; its own record has a doubt; its sort is unchecked against measurements. With a hole in every cell the work function is under 2 eV, so the species probably draws too many electrons.", "r²SCAN": 533.19, "RPBE": 533.06, "PBEsol": 533.13}, {"member": "Ru(0001), with a quarter layer of O in hcp hollows (2×2)", "note": "1s of O in Si(OEt)4, bonded to C and Si, and to Ru of the surface; its sort is unchecked against measurements", "r²SCAN": 532.43, "RPBE": 532.38, "PBEsol": 532.45}, {"member": "bare Mo(110)", "note": "1s of O in Si(OEt)4, bonded to C and Si, and to 2 Mo of the surface; its own record has a doubt; its sort is unchecked against measurements", "r²SCAN": 532.01, "RPBE": 531.97, "PBEsol": 532.15}, {"member": "Mo(110), with half a layer of O in threefold hollows (2×1)", "note": "1s of O in Si(OEt)4, bonded to C and Si, and to Mo of the surface; its sort is unchecked against measurements", "r²SCAN": 532.77, "RPBE": 532.69, "PBEsol": 532.78}, {"member": "bare W(110)", "note": "1s of O in Si(OEt)4, bonded to C and Si, and to 2 W of the surface; its own record has a doubt; its sort is unchecked against measurements", "r²SCAN": 532.2, "RPBE": 532.19, "PBEsol": 532.37}, {"member": "bare TiN(100)", "note": "1s of O in Si(OEt)4, bonded to C and Si, and to Ti of the surface; its own record has a doubt; its sort is unchecked against measurements. With a hole in every cell the work function is under 2 eV, so the species probably draws too many electrons.", "r²SCAN": 533.19, "RPBE": 533.02, "PBEsol": 533.11}], "agreement": {"margin": 0.1, "all methods": {"on_each_member's_sign": {"agree": 7, "disagree": 0}, "on_each_pair's_order": {"agree": 18, "disagree": 0, "too_close_to_tell": 3}}, "RPBE against r²SCAN": {"on_each_member's_sign": {"agree": 7, "disagree": 0}, "on_each_pair's_order": {"agree": 19, "disagree": 0, "too_close_to_tell": 2}, "mean_difference": -0.0771, "mean_absolute_difference_as_percent_of_the_mean_size": 0.0, "mean_absolute_difference_in_changes_between_members_as_percent_of_their_mean_size": 11.8}, "PBEsol against r²SCAN": {"on_each_member's_sign": {"agree": 7, "disagree": 0}, "on_each_pair's_order": {"agree": 18, "disagree": 0, "too_close_to_tell": 3}, "mean_difference": 0.0243, "mean_absolute_difference_as_percent_of_the_mean_size": 0.0, "mean_absolute_difference_in_changes_between_members_as_percent_of_their_mean_size": 20.5}}}, {"quantity": "shift from free Si(OEt)4's O bonded to C and Si, in eV", "methods_and_checks": ["Plane-wave PAW DFT in VASP 6.6.1, as the difference of total energies with and without a core hole, corrected on a surface for the hole's periodic images. Each functional takes the same structure, which r²SCAN+rVV10 in our DFT code relaxed, mostly from a learned potential's proposal. Each element's binding energies are tied to one measured line, so the functionals' agreement on their size shows little, and it's their changes between members that test them. The runs have a frozen core, and on our test molecules r²SCAN's 2p shifts of Al, Si, P and S were on average 6 to 7% larger than all-electron PySCF's, by up to 0.6 eV, and some metals' were off by as large a share or more. A small shift whose initial- and final-state parts nearly cancel can be off by a larger one. A member with unlike atoms of an element gives the sort that its note names. Unless the quantity names an element, that atom can be of another element from one member to the next, as the one that binds comes first. Outside metals each face has its own zero, its vacuum level, so a change of binding energy between faces includes that of their potentials, and spectra wouldn't show it as it stands. Members can differ in their site and coverage, and their own records have the known errors."], "members": [{"member": "bare Cu(111)", "note": "1s of O in Si(OEt)4, bonded to C and Si, and to Cu of the surface; counted from free Si(OEt)4's O bonded to C and Si; its sort is unchecked against measurements", "r²SCAN": -0.01, "RPBE": -0.19, "PBEsol": -0.08}, {"member": "bare Ru(0001)", "note": "1s of O in Si(OEt)4, bonded to C and Si, and to Ru of the surface; counted from free Si(OEt)4's O bonded to C and Si; its own record has a doubt; its sort is unchecked against measurements. With a hole in every cell the work function is under 2 eV, so the species probably draws too many electrons.", "r²SCAN": 0.68, "RPBE": 0.49, "PBEsol": 0.65}, {"member": "Ru(0001), with a quarter layer of O in hcp hollows (2×2)", "note": "1s of O in Si(OEt)4, bonded to C and Si, and to Ru of the surface; counted from free Si(OEt)4's O bonded to C and Si; its sort is unchecked against measurements", "r²SCAN": 0.09, "RPBE": -0.03, "PBEsol": 0.09}, {"member": "bare Mo(110)", "note": "1s of O in Si(OEt)4, bonded to C and Si, and to 2 Mo of the surface; counted from free Si(OEt)4's O bonded to C and Si; its own record has a doubt; its sort is unchecked against measurements", "r²SCAN": -0.92, "RPBE": -1.01, "PBEsol": -0.77}, {"member": "Mo(110), with half a layer of O in threefold hollows (2×1)", "note": "1s of O in Si(OEt)4, bonded to C and Si, and to Mo of the surface; counted from free Si(OEt)4's O bonded to C and Si; its sort is unchecked against measurements", "r²SCAN": 0.31, "RPBE": 0.16, "PBEsol": 0.27}, {"member": "bare W(110)", "note": "1s of O in Si(OEt)4, bonded to C and Si, and to 2 W of the surface; counted from free Si(OEt)4's O bonded to C and Si; its own record has a doubt; its sort is unchecked against measurements", "r²SCAN": -0.44, "RPBE": -0.56, "PBEsol": -0.38}, {"member": "bare TiN(100)", "note": "1s of O in Si(OEt)4, bonded to C and Si, and to Ti of the surface; counted from free Si(OEt)4's O bonded to C and Si; its own record has a doubt; its sort is unchecked against measurements. With a hole in every cell the work function is under 2 eV, so the species probably draws too many electrons.", "r²SCAN": -1.66, "RPBE": -1.78, "PBEsol": -1.65}, {"member": "β-Si₃N₄(0001) with 6.0 NH₂ and 6.0 NH per nm²", "note": "1s of O in Si(OEt)4 (which has no bond to the surface), bonded to C and Si; counted from free Si(OEt)4's O bonded to C and Si; its sort is unchecked against measurements", "r²SCAN": -0.51, "HSE06": -0.52, "PBEsol": -0.55}, {"member": "hydroxylated α-Al₂O₃(0001), with 15.3 bridging OH per nm²", "note": "1s of O in Si(OEt)4 (which has no bond to the surface), bonded to C and Si; counted from free Si(OEt)4's O bonded to C and Si; its sort is unchecked against measurements", "r²SCAN": -0.53, "HSE06": -0.54, "PBEsol": -0.57}, {"member": "hydroxylated monoclinic HfO₂(-111), with 2.3 terminal OH and 2.3 bridging OH per nm²", "note": "1s of O in Si(OEt)4, bonded to C and Si, and to Hf of the surface; counted from free Si(OEt)4's O bonded to C and Si; its sort is unchecked against measurements", "r²SCAN": -0.81, "HSE06": -0.81, "PBEsol": -0.82}, {"member": "amorphous SiO₂ with 4.1 OH per nm²", "note": "1s of O in Si(OEt)4 (which has no bond to the surface), bonded to C and Si; counted from free Si(OEt)4's O bonded to C and Si; its sort is unchecked against measurements", "r²SCAN": 0.37, "HSE06": 0.36, "PBEsol": 0.32}, {"member": "α-cristobalite SiO₂(101) with 4.9 single silanols per nm²", "note": "1s of O in Si(OEt)4 (which has no bond to the surface), bonded to C and Si; counted from free Si(OEt)4's O bonded to C and Si; its sort is unchecked against measurements", "r²SCAN": 0.75, "HSE06": 0.74, "PBEsol": 0.72}, {"member": "amorphous SiO₂ with 4.1 Si–CH₃ per nm²", "note": "1s of O in Si(OEt)4 (which has no bond to the surface), bonded to C and Si; counted from free Si(OEt)4's O bonded to C and Si; its sort is unchecked against measurements", "r²SCAN": -0.8, "HSE06": -0.81, "PBEsol": -0.85}, {"member": "α-cristobalite SiO₂(101) with 2.4 OSiMe₃ and 2.4 OH per nm²", "note": "1s of O in Si(OEt)4 (which has no bond to the surface), bonded to C and Si; counted from free Si(OEt)4's O bonded to C and Si; its sort is unchecked against measurements", "r²SCAN": -0.32, "HSE06": -0.33, "PBEsol": -0.36}], "agreement": {"margin": 0.1, "all methods": {"on_each_member's_sign": {"agree": 12, "disagree": 0, "too_close_to_tell": 2}, "on_each_pair's_order": {"agree": 81, "disagree": 0, "too_close_to_tell": 10}}, "PBEsol against r²SCAN": {"on_each_member's_sign": {"agree": 12, "disagree": 0, "too_close_to_tell": 2}, "on_each_pair's_order": {"agree": 81, "disagree": 0, "too_close_to_tell": 10}, "mean_difference": -0.0129, "mean_absolute_difference_as_percent_of_the_mean_size": 7.6, "mean_absolute_difference_in_changes_between_members_as_percent_of_their_mean_size": 7.1}, "RPBE against r²SCAN": {"on_each_member's_sign": {"agree": 5, "disagree": 0, "too_close_to_tell": 2}, "on_each_pair's_order": {"agree": 20, "disagree": 0, "too_close_to_tell": 1}, "mean_difference": -0.139, "mean_absolute_difference_as_percent_of_the_mean_size": 23.6, "mean_absolute_difference_in_changes_between_members_as_percent_of_their_mean_size": 4.5}, "HSE06 against r²SCAN": {"on_each_member's_sign": {"agree": 7, "disagree": 0}, "on_each_pair's_order": {"agree": 19, "disagree": 0, "too_close_to_tell": 2}, "mean_difference": -0.00857, "mean_absolute_difference_as_percent_of_the_mean_size": 1.5, "mean_absolute_difference_in_changes_between_members_as_percent_of_their_mean_size": 0.4}}}, {"quantity": "C 1s binding energy from the Fermi level, in eV", "methods_and_checks": ["Plane-wave PAW DFT in VASP 6.6.1, as the difference of total energies with and without a core hole, corrected on a surface for the hole's periodic images. Each functional takes the same structure, which r²SCAN+rVV10 in our DFT code relaxed, mostly from a learned potential's proposal. Each element's binding energies are tied to one measured line, so the functionals' agreement on their size shows little, and it's their changes between members that test them. The runs have a frozen core, and on our test molecules r²SCAN's 2p shifts of Al, Si, P and S were on average 6 to 7% larger than all-electron PySCF's, by up to 0.6 eV, and some metals' were off by as large a share or more. A small shift whose initial- and final-state parts nearly cancel can be off by a larger one. A member with unlike atoms of an element gives the sort that its note names. Unless the quantity names an element, that atom can be of another element from one member to the next, as the one that binds comes first. Outside metals each face has its own zero, its vacuum level, so a change of binding energy between faces includes that of their potentials, and spectra wouldn't show it as it stands. Members can differ in their site and coverage, and their own records have the known errors."], "members": [{"member": "bare Cu(111)", "note": "1s of C in Si(OEt)4, bonded to 2 H, O and C; its sort is unchecked against measurements", "r²SCAN": 286.71, "RPBE": 286.65, "PBEsol": 286.55}, {"member": "bare Ru(0001)", "note": "1s of C in Si(OEt)4, bonded to 2 H, O and C; its own record has a doubt; its sort is unchecked against measurements. With a hole in every cell the work function is under 2 eV, so the species probably draws too many electrons.", "r²SCAN": 286.87, "RPBE": 286.73, "PBEsol": 286.66}, {"member": "Ru(0001), with a quarter layer of O in hcp hollows (2×2)", "note": "1s of C in Si(OEt)4, bonded to 2 H, O and C; its own record has a doubt; its sort is unchecked against measurements. With a hole in every cell the work function is under 2 eV, so the species probably draws too many electrons.", "r²SCAN": 286.37, "RPBE": 286.3, "PBEsol": 286.23}, {"member": "bare Mo(110)", "note": "1s of C in Si(OEt)4, bonded to 2 H, O and C; its own record has a doubt; its sort is unchecked against measurements", "r²SCAN": 286.45, "RPBE": 286.36, "PBEsol": 286.34}, {"member": "Mo(110), with half a layer of O in threefold hollows (2×1)", "note": "1s of C in Si(OEt)4, bonded to 2 H, O and C; the mean of 2 at 286.85 and 2 at 286.44 in r²SCAN; its own record has a doubt; its sort is unchecked against measurements. With a hole in every cell the work function is under 2 eV, so the species probably draws too many electrons.", "r²SCAN": 286.64, "RPBE": 286.63, "PBEsol": 286.55}, {"member": "bare W(110)", "note": "1s of C in Si(OEt)4, bonded to 2 H, O and C; its own record has a doubt; its sort is unchecked against measurements", "r²SCAN": 286.55, "RPBE": 286.5, "PBEsol": 286.48}, {"member": "bare TiN(100)", "note": "1s of C in Si(OEt)4, bonded to 2 H, O and C; its own record has a doubt; its sort is unchecked against measurements. With a hole in every cell the work function is under 2 eV, so the species probably draws too many electrons.", "r²SCAN": 287.74, "RPBE": 287.55, "PBEsol": 287.5}], "agreement": {"margin": 0.1, "all methods": {"on_each_member's_sign": {"agree": 7, "disagree": 0}, "on_each_pair's_order": {"agree": 14, "disagree": 0, "too_close_to_tell": 7}}, "RPBE against r²SCAN": {"on_each_member's_sign": {"agree": 7, "disagree": 0}, "on_each_pair's_order": {"agree": 15, "disagree": 0, "too_close_to_tell": 6}, "mean_difference": -0.0871, "mean_absolute_difference_as_percent_of_the_mean_size": 0.0, "mean_absolute_difference_in_changes_between_members_as_percent_of_their_mean_size": 14.7}, "PBEsol against r²SCAN": {"on_each_member's_sign": {"agree": 7, "disagree": 0}, "on_each_pair's_order": {"agree": 16, "disagree": 0, "too_close_to_tell": 5}, "mean_difference": -0.146, "mean_absolute_difference_as_percent_of_the_mean_size": 0.1, "mean_absolute_difference_in_changes_between_members_as_percent_of_their_mean_size": 15.7}}}, {"quantity": "shift from free Si(OEt)4's C bonded to 2 H, O and C, in eV", "methods_and_checks": ["Plane-wave PAW DFT in VASP 6.6.1, as the difference of total energies with and without a core hole, corrected on a surface for the hole's periodic images. Each functional takes the same structure, which r²SCAN+rVV10 in our DFT code relaxed, mostly from a learned potential's proposal. Each element's binding energies are tied to one measured line, so the functionals' agreement on their size shows little, and it's their changes between members that test them. The runs have a frozen core, and on our test molecules r²SCAN's 2p shifts of Al, Si, P and S were on average 6 to 7% larger than all-electron PySCF's, by up to 0.6 eV, and some metals' were off by as large a share or more. A small shift whose initial- and final-state parts nearly cancel can be off by a larger one. A member with unlike atoms of an element gives the sort that its note names. Unless the quantity names an element, that atom can be of another element from one member to the next, as the one that binds comes first. Outside metals each face has its own zero, its vacuum level, so a change of binding energy between faces includes that of their potentials, and spectra wouldn't show it as it stands. Members can differ in their site and coverage, and their own records have the known errors."], "members": [{"member": "bare Cu(111)", "note": "1s of C in Si(OEt)4, bonded to 2 H, O and C; counted from free Si(OEt)4's C bonded to 2 H, O and C; its sort is unchecked against measurements", "r²SCAN": -0.43, "RPBE": -0.62, "PBEsol": -0.51}, {"member": "bare Ru(0001)", "note": "1s of C in Si(OEt)4, bonded to 2 H, O and C; counted from free Si(OEt)4's C bonded to 2 H, O and C; its own record has a doubt; its sort is unchecked against measurements. With a hole in every cell the work function is under 2 eV, so the species probably draws too many electrons.", "r²SCAN": -0.08, "RPBE": -0.29, "PBEsol": -0.16}, {"member": "Ru(0001), with a quarter layer of O in hcp hollows (2×2)", "note": "1s of C in Si(OEt)4, bonded to 2 H, O and C; counted from free Si(OEt)4's C bonded to 2 H, O and C; its own record has a doubt; its sort is unchecked against measurements. With a hole in every cell the work function is under 2 eV, so the species probably draws too many electrons.", "r²SCAN": -0.42, "RPBE": -0.56, "PBEsol": -0.46}, {"member": "bare Mo(110)", "note": "1s of C in Si(OEt)4, bonded to 2 H, O and C; counted from free Si(OEt)4's C bonded to 2 H, O and C; its own record has a doubt; its sort is unchecked against measurements", "r²SCAN": -0.91, "RPBE": -1.08, "PBEsol": -0.91}, {"member": "Mo(110), with half a layer of O in threefold hollows (2×1)", "note": "1s of C in Si(OEt)4, bonded to 2 H, O and C; the mean of 2 at -0.05 and 2 at -0.46 in r²SCAN; counted from free Si(OEt)4's C bonded to 2 H, O and C; its own record has a doubt; its sort is unchecked against measurements. With a hole in every cell the work function is under 2 eV, so the species probably draws too many electrons.", "r²SCAN": -0.26, "RPBE": -0.35, "PBEsol": -0.28}, {"member": "bare W(110)", "note": "1s of C in Si(OEt)4, bonded to 2 H, O and C; counted from free Si(OEt)4's C bonded to 2 H, O and C; its own record has a doubt; its sort is unchecked against measurements", "r²SCAN": -0.53, "RPBE": -0.7, "PBEsol": -0.59}, {"member": "bare TiN(100)", "note": "1s of C in Si(OEt)4, bonded to 2 H, O and C; counted from free Si(OEt)4's C bonded to 2 H, O and C; its own record has a doubt; its sort is unchecked against measurements. With a hole in every cell the work function is under 2 eV, so the species probably draws too many electrons.", "r²SCAN": -1.55, "RPBE": -1.7, "PBEsol": -1.59}, {"member": "β-Si₃N₄(0001) with 6.0 NH₂ and 6.0 NH per nm²", "note": "1s of C in Si(OEt)4 (which has no bond to the surface), bonded to 2 H, O and C; counted from free Si(OEt)4's C bonded to 2 H, O and C; its sort is unchecked against measurements", "r²SCAN": -0.97, "HSE06": -0.97, "PBEsol": -1.03}, {"member": "hydroxylated α-Al₂O₃(0001), with 15.3 bridging OH per nm²", "note": "1s of C in Si(OEt)4 (which has no bond to the surface), bonded to 2 H, O and C; counted from free Si(OEt)4's C bonded to 2 H, O and C; its sort is unchecked against measurements", "r²SCAN": -0.85, "HSE06": -0.84, "PBEsol": -0.89}, {"member": "hydroxylated monoclinic HfO₂(-111), with 2.3 terminal OH and 2.3 bridging OH per nm²", "note": "1s of C in Si(OEt)4, bonded to 2 H, O and C; counted from free Si(OEt)4's C bonded to 2 H, O and C; its sort is unchecked against measurements", "r²SCAN": -0.66, "HSE06": -0.66, "PBEsol": -0.68}, {"member": "amorphous SiO₂ with 4.1 OH per nm²", "note": "1s of C in Si(OEt)4 (which has no bond to the surface), bonded to 2 H, O and C; counted from free Si(OEt)4's C bonded to 2 H, O and C; its sort is unchecked against measurements", "r²SCAN": 0.22, "HSE06": 0.22, "PBEsol": 0.17}, {"member": "α-cristobalite SiO₂(101) with 4.9 single silanols per nm²", "note": "1s of C in Si(OEt)4 (which has no bond to the surface), bonded to 2 H, O and C; counted from free Si(OEt)4's C bonded to 2 H, O and C; its sort is unchecked against measurements", "r²SCAN": 0.44, "HSE06": 0.45, "PBEsol": 0.41}, {"member": "amorphous SiO₂ with 4.1 Si–CH₃ per nm²", "note": "1s of C in Si(OEt)4 (which has no bond to the surface), bonded to 2 H, O and C; counted from free Si(OEt)4's C bonded to 2 H, O and C; its sort is unchecked against measurements", "r²SCAN": -1.02, "HSE06": -1.02, "PBEsol": -1.07}, {"member": "α-cristobalite SiO₂(101) with 2.4 OSiMe₃ and 2.4 OH per nm²", "note": "1s of C in Si(OEt)4 (which has no bond to the surface), bonded to 2 H, O and C; counted from free Si(OEt)4's C bonded to 2 H, O and C; its sort is unchecked against measurements", "r²SCAN": -0.64, "HSE06": -0.64, "PBEsol": -0.71}], "agreement": {"margin": 0.1, "all methods": {"on_each_member's_sign": {"agree": 13, "disagree": 0, "too_close_to_tell": 1}, "on_each_pair's_order": {"agree": 83, "disagree": 0, "too_close_to_tell": 8}}, "PBEsol against r²SCAN": {"on_each_member's_sign": {"agree": 13, "disagree": 0, "too_close_to_tell": 1}, "on_each_pair's_order": {"agree": 84, "disagree": 0, "too_close_to_tell": 7}, "mean_difference": -0.0457, "mean_absolute_difference_as_percent_of_the_mean_size": 7.1, "mean_absolute_difference_in_changes_between_members_as_percent_of_their_mean_size": 4.5}, "RPBE against r²SCAN": {"on_each_member's_sign": {"agree": 6, "disagree": 0, "too_close_to_tell": 1}, "on_each_pair's_order": {"agree": 18, "disagree": 0, "too_close_to_tell": 3}, "mean_difference": -0.16, "mean_absolute_difference_as_percent_of_the_mean_size": 26.8, "mean_absolute_difference_in_changes_between_members_as_percent_of_their_mean_size": 8.2}, "HSE06 against r²SCAN": {"on_each_member's_sign": {"agree": 7, "disagree": 0}, "on_each_pair's_order": {"agree": 19, "disagree": 0, "too_close_to_tell": 2}, "mean_difference": 0.00286, "mean_absolute_difference_as_percent_of_the_mean_size": 0.4, "mean_absolute_difference_in_changes_between_members_as_percent_of_their_mean_size": 0.7}}}, {"quantity": "shift from free Si(OEt)4's C bonded to 3 H and C, in eV", "methods_and_checks": ["Plane-wave PAW DFT in VASP 6.6.1, as the difference of total energies with and without a core hole, corrected on a surface for the hole's periodic images. Each functional takes the same structure, which r²SCAN+rVV10 in our DFT code relaxed, mostly from a learned potential's proposal. Each element's binding energies are tied to one measured line, so the functionals' agreement on their size shows little, and it's their changes between members that test them. The runs have a frozen core, and on our test molecules r²SCAN's 2p shifts of Al, Si, P and S were on average 6 to 7% larger than all-electron PySCF's, by up to 0.6 eV, and some metals' were off by as large a share or more. A small shift whose initial- and final-state parts nearly cancel can be off by a larger one. A member with unlike atoms of an element gives the sort that its note names. Unless the quantity names an element, that atom can be of another element from one member to the next, as the one that binds comes first. Outside metals each face has its own zero, its vacuum level, so a change of binding energy between faces includes that of their potentials, and spectra wouldn't show it as it stands. Members can differ in their site and coverage, and their own records have the known errors."], "members": [{"member": "bare Cu(111)", "note": "1s of C in Si(OEt)4, bonded to 3 H and C; the mean of 3 at -0.43 and 1 at 0.97 in r²SCAN; counted from free Si(OEt)4's C bonded to 3 H and C; its own record has a doubt; its sort is unchecked against measurements", "r²SCAN": -0.08, "RPBE": -0.29, "PBEsol": -0.16}, {"member": "bare Ru(0001)", "note": "1s of C in Si(OEt)4, bonded to 3 H and C; the mean of 3 at -0.05 and 1 at 1.42 in r²SCAN; counted from free Si(OEt)4's C bonded to 3 H and C; its own record has a doubt; its sort is unchecked against measurements. With a hole in every cell the work function is under 2 eV, so the species probably draws too many electrons.", "r²SCAN": 0.32, "RPBE": 0.1, "PBEsol": 0.26}, {"member": "Ru(0001), with a quarter layer of O in hcp hollows (2×2)", "note": "1s of C in Si(OEt)4, bonded to 3 H and C; the mean of 1 at -0.37 and 3 at 1.16 in r²SCAN; counted from free Si(OEt)4's C bonded to 3 H and C; its own record has a doubt; its sort is unchecked against measurements. With a hole in every cell the work function is under 2 eV, so the species probably draws too many electrons.", "r²SCAN": 0.78, "RPBE": 0.52, "PBEsol": 0.71}, {"member": "bare Mo(110)", "note": "1s of C in Si(OEt)4, bonded to 3 H and C; counted from free Si(OEt)4's C bonded to 3 H and C; its own record has a doubt; its sort is unchecked against measurements. With a hole in every cell the work function is under 2 eV, so the species probably draws too many electrons.", "r²SCAN": -0.08, "RPBE": -0.21, "PBEsol": -0.07}, {"member": "Mo(110), with half a layer of O in threefold hollows (2×1)", "note": "1s of C in Si(OEt)4, bonded to 3 H and C; counted from free Si(OEt)4's C bonded to 3 H and C; its own record has a doubt; its sort is unchecked against measurements. With a hole in every cell the work function is under 2 eV, so the species probably draws too many electrons.", "r²SCAN": -0.15, "RPBE": -0.15, "PBEsol": -0.13}, {"member": "bare W(110)", "note": "1s of C in Si(OEt)4, bonded to 3 H and C; counted from free Si(OEt)4's C bonded to 3 H and C; its own record has a doubt; its sort is unchecked against measurements", "r²SCAN": -0.4, "RPBE": -0.57, "PBEsol": -0.48}, {"member": "bare TiN(100)", "note": "1s of C in Si(OEt)4, bonded to 3 H and C; counted from free Si(OEt)4's C bonded to 3 H and C; its own record has a doubt; its sort is unchecked against measurements. With a hole in every cell the work function is under 2 eV, so the species probably draws too many electrons.", "r²SCAN": -1.4, "RPBE": -1.58, "PBEsol": -1.41}, {"member": "β-Si₃N₄(0001) with 6.0 NH₂ and 6.0 NH per nm²", "note": "1s of C in Si(OEt)4 (which has no bond to the surface), bonded to 3 H and C; counted from free Si(OEt)4's C bonded to 3 H and C; its sort is unchecked against measurements", "r²SCAN": -0.67, "HSE06": -0.68, "PBEsol": -0.72}, {"member": "hydroxylated α-Al₂O₃(0001), with 15.3 bridging OH per nm²", "note": "1s of C in Si(OEt)4 (which has no bond to the surface), bonded to 3 H and C; counted from free Si(OEt)4's C bonded to 3 H and C; its sort is unchecked against measurements", "r²SCAN": -0.81, "HSE06": -0.81, "PBEsol": -0.85}, {"member": "hydroxylated monoclinic HfO₂(-111), with 2.3 terminal OH and 2.3 bridging OH per nm²", "note": "1s of C in Si(OEt)4, bonded to 3 H and C; counted from free Si(OEt)4's C bonded to 3 H and C; its sort is unchecked against measurements", "r²SCAN": -0.7, "HSE06": -0.69, "PBEsol": -0.75}, {"member": "amorphous SiO₂ with 4.1 OH per nm²", "note": "1s of C in Si(OEt)4 (which has no bond to the surface), bonded to 3 H and C; counted from free Si(OEt)4's C bonded to 3 H and C; its sort is unchecked against measurements", "r²SCAN": -0.01, "HSE06": -0.01, "PBEsol": -0.04}, {"member": "α-cristobalite SiO₂(101) with 4.9 single silanols per nm²", "note": "1s of C in Si(OEt)4 (which has no bond to the surface), bonded to 3 H and C; counted from free Si(OEt)4's C bonded to 3 H and C; its sort is unchecked against measurements", "r²SCAN": 0.22, "HSE06": 0.22, "PBEsol": 0.17}, {"member": "amorphous SiO₂ with 4.1 Si–CH₃ per nm²", "note": "1s of C in Si(OEt)4 (which has no bond to the surface), bonded to 3 H and C; counted from free Si(OEt)4's C bonded to 3 H and C; its sort is unchecked against measurements", "r²SCAN": -1.12, "HSE06": -1.12, "PBEsol": -1.17}, {"member": "α-cristobalite SiO₂(101) with 2.4 OSiMe₃ and 2.4 OH per nm²", "note": "1s of C in Si(OEt)4 (which has no bond to the surface), bonded to 3 H and C; counted from free Si(OEt)4's C bonded to 3 H and C; its sort is unchecked against measurements", "r²SCAN": -0.73, "HSE06": -0.73, "PBEsol": -0.78}], "agreement": {"margin": 0.1, "all methods": {"on_each_member's_sign": {"agree": 10, "disagree": 0, "too_close_to_tell": 4}, "on_each_pair's_order": {"agree": 79, "disagree": 0, "too_close_to_tell": 12}}, "PBEsol against r²SCAN": {"on_each_member's_sign": {"agree": 11, "disagree": 0, "too_close_to_tell": 3}, "on_each_pair's_order": {"agree": 79, "disagree": 0, "too_close_to_tell": 12}, "mean_difference": -0.0421, "mean_absolute_difference_as_percent_of_the_mean_size": 8.7, "mean_absolute_difference_in_changes_between_members_as_percent_of_their_mean_size": 4.9}, "RPBE against r²SCAN": {"on_each_member's_sign": {"agree": 4, "disagree": 0, "too_close_to_tell": 3}, "on_each_pair's_order": {"agree": 18, "disagree": 0, "too_close_to_tell": 3}, "mean_difference": -0.167, "mean_absolute_difference_as_percent_of_the_mean_size": 36.4, "mean_absolute_difference_in_changes_between_members_as_percent_of_their_mean_size": 12.4}, "HSE06 against r²SCAN": {"on_each_member's_sign": {"agree": 6, "disagree": 0, "too_close_to_tell": 1}, "on_each_pair's_order": {"agree": 17, "disagree": 0, "too_close_to_tell": 4}, "mean_difference": 0.0, "mean_absolute_difference_as_percent_of_the_mean_size": 0.5, "mean_absolute_difference_in_changes_between_members_as_percent_of_their_mean_size": 1.1}}}, {"quantity": "shift from the substrate's own line, of a surface atom that the species has changed, in eV", "methods_and_checks": ["Plane-wave PAW DFT in VASP 6.6.1, as the difference of total energies with and without a core hole, corrected on a surface for the hole's periodic images. Each functional takes the same structure, which r²SCAN+rVV10 in our DFT code relaxed, mostly from a learned potential's proposal. Each element's binding energies are tied to one measured line, so the functionals' agreement on their size shows little, and it's their changes between members that test them. The runs have a frozen core, and on our test molecules r²SCAN's 2p shifts of Al, Si, P and S were on average 6 to 7% larger than all-electron PySCF's, by up to 0.6 eV, and some metals' were off by as large a share or more. A small shift whose initial- and final-state parts nearly cancel can be off by a larger one. A member with unlike atoms of an element gives the sort that its note names. Unless the quantity names an element, that atom can be of another element from one member to the next, as the one that binds comes first. Outside metals each face has its own zero, its vacuum level, so a change of binding energy between faces includes that of their potentials, and spectra wouldn't show it as it stands. Members can differ in their site and coverage, and their own records have the known errors."], "members": [{"member": "bare Cu(111)", "note": "2p3/2 of surface Cu bonded to 9 Cu, and to O of the species; its sort is unchecked against measurements", "r²SCAN": -0.29, "RPBE": -0.31, "PBEsol": -0.32}, {"member": "bare Ru(0001)", "note": "3d5/2 of surface Ru bonded to 9 Ru, and to O of the species; its sort is unchecked against measurements", "r²SCAN": -0.24, "RPBE": -0.24, "PBEsol": -0.2}, {"member": "Ru(0001), with a quarter layer of O in hcp hollows (2×2)", "note": "3d5/2 of surface Ru bonded to 9 Ru, and to O of the species; its sort is unchecked against measurements", "r²SCAN": -0.4, "RPBE": -0.39, "PBEsol": -0.34}, {"member": "bare Mo(110)", "note": "3d5/2 of surface Mo bonded to 10 Mo, and to O of the species; its own record has a doubt; its sort is unchecked against measurements", "r²SCAN": -0.04, "RPBE": -0.06, "PBEsol": -0.05}, {"member": "Mo(110), with half a layer of O in threefold hollows (2×1)", "note": "3d5/2 of surface Mo bonded to O and 10 Mo, and to O of the species; its sort is unchecked against measurements", "r²SCAN": 0.21, "RPBE": 0.16, "PBEsol": 0.17}, {"member": "bare W(110)", "note": "4f7/2 of surface W bonded to 10 W, and to O of the species; its own record has a doubt; its sort is unchecked against measurements", "r²SCAN": -0.05, "RPBE": -0.04, "PBEsol": -0.03}, {"member": "bare TiN(100)", "note": "2p3/2 of surface Ti bonded to 5 N, and to O of the species; its sort is unchecked against measurements", "r²SCAN": 0.1, "RPBE": 0.07, "PBEsol": 0.08}, {"member": "hydroxylated monoclinic HfO₂(-111), with 2.3 terminal OH and 2.3 bridging OH per nm²", "note": "4f7/2 of surface Hf bonded to 6 O, and to O of the species; its sort is unchecked against measurements", "r²SCAN": -0.01, "HSE06": 0.01, "PBEsol": -0.02}], "agreement": {"margin": 0.1, "all methods": {"on_each_member's_sign": {"agree": 4, "disagree": 0, "too_close_to_tell": 4}, "on_each_pair's_order": {"agree": 21, "disagree": 0, "too_close_to_tell": 7}}, "PBEsol against r²SCAN": {"on_each_member's_sign": {"agree": 4, "disagree": 0, "too_close_to_tell": 4}, "on_each_pair's_order": {"agree": 21, "disagree": 0, "too_close_to_tell": 7}, "mean_difference": 0.00125, "mean_absolute_difference_as_percent_of_the_mean_size": 17.2, "mean_absolute_difference_in_changes_between_members_as_percent_of_their_mean_size": 16.9}, "RPBE against r²SCAN": {"on_each_member's_sign": {"agree": 4, "disagree": 0, "too_close_to_tell": 3}, "on_each_pair's_order": {"agree": 17, "disagree": 0, "too_close_to_tell": 4}, "mean_difference": -0.0143, "mean_absolute_difference_as_percent_of_the_mean_size": 10.5, "mean_absolute_difference_in_changes_between_members_as_percent_of_their_mean_size": 10.0}}}, {"quantity": "Si 2p3/2 binding energy from the clean face's vacuum level, in eV", "methods_and_checks": ["Plane-wave PAW DFT in VASP 6.6.1, as the difference of total energies with and without a core hole, corrected on a surface for the hole's periodic images. Each functional takes the same structure, which r²SCAN+rVV10 in our DFT code relaxed, mostly from a learned potential's proposal. Each element's binding energies are tied to one measured line, so the functionals' agreement on their size shows little, and it's their changes between members that test them. The runs have a frozen core, and on our test molecules r²SCAN's 2p shifts of Al, Si, P and S were on average 6 to 7% larger than all-electron PySCF's, by up to 0.6 eV, and some metals' were off by as large a share or more. A small shift whose initial- and final-state parts nearly cancel can be off by a larger one. A member with unlike atoms of an element gives the sort that its note names. Unless the quantity names an element, that atom can be of another element from one member to the next, as the one that binds comes first. Outside metals each face has its own zero, its vacuum level, so a change of binding energy between faces includes that of their potentials, and spectra wouldn't show it as it stands. Members can differ in their site and coverage, and their own records have the known errors."], "members": [{"member": "β-Si₃N₄(0001) with 6.0 NH₂ and 6.0 NH per nm²", "note": "2p3/2 of Si in Si(OEt)4 (which has no bond to the surface), bonded to 4 O; its sort is unchecked against measurements", "r²SCAN": 106.9, "HSE06": 106.93, "PBEsol": 106.72}, {"member": "hydroxylated α-Al₂O₃(0001), with 15.3 bridging OH per nm²", "note": "2p3/2 of Si in Si(OEt)4 (which has no bond to the surface), bonded to 4 O; its sort is unchecked against measurements", "r²SCAN": 107.05, "HSE06": 107.09, "PBEsol": 106.87}, {"member": "hydroxylated monoclinic HfO₂(-111), with 2.3 terminal OH and 2.3 bridging OH per nm²", "note": "2p3/2 of Si in Si(OEt)4, bonded to 4 O, and to 2 O of the surface; its sort is unchecked against measurements", "r²SCAN": 107.44, "HSE06": 107.48, "PBEsol": 107.19}, {"member": "amorphous SiO₂ with 4.1 OH per nm²", "note": "2p3/2 of Si in Si(OEt)4 (which has no bond to the surface), bonded to 4 O; its sort is unchecked against measurements", "r²SCAN": 108.0, "HSE06": 108.04, "PBEsol": 107.81}, {"member": "α-cristobalite SiO₂(101) with 4.9 single silanols per nm²", "note": "2p3/2 of Si in Si(OEt)4 (which has no bond to the surface), bonded to 4 O; its sort is unchecked against measurements", "r²SCAN": 108.39, "HSE06": 108.43, "PBEsol": 108.2}, {"member": "amorphous SiO₂ with 4.1 Si–CH₃ per nm²", "note": "2p3/2 of Si in Si(OEt)4 (which has no bond to the surface), bonded to 4 O; its sort is unchecked against measurements", "r²SCAN": 106.88, "HSE06": 106.92, "PBEsol": 106.69}, {"member": "α-cristobalite SiO₂(101) with 2.4 OSiMe₃ and 2.4 OH per nm²", "note": "2p3/2 of Si in Si(OEt)4 (which has no bond to the surface), bonded to 4 O; its sort is unchecked against measurements", "r²SCAN": 107.29, "HSE06": 107.34, "PBEsol": 107.11}], "agreement": {"margin": 0.1, "all methods": {"on_each_member's_sign": {"agree": 7, "disagree": 0}, "on_each_pair's_order": {"agree": 19, "disagree": 0, "too_close_to_tell": 2}}, "HSE06 against r²SCAN": {"on_each_member's_sign": {"agree": 7, "disagree": 0}, "on_each_pair's_order": {"agree": 20, "disagree": 0, "too_close_to_tell": 1}, "mean_difference": 0.04, "mean_absolute_difference_as_percent_of_the_mean_size": 0.0, "mean_absolute_difference_in_changes_between_members_as_percent_of_their_mean_size": 0.8}, "PBEsol against r²SCAN": {"on_each_member's_sign": {"agree": 7, "disagree": 0}, "on_each_pair's_order": {"agree": 19, "disagree": 0, "too_close_to_tell": 2}, "mean_difference": -0.194, "mean_absolute_difference_as_percent_of_the_mean_size": 0.2, "mean_absolute_difference_in_changes_between_members_as_percent_of_their_mean_size": 3.4}}}, {"quantity": "O 1s binding energy from the clean face's vacuum level, in eV", "methods_and_checks": ["Plane-wave PAW DFT in VASP 6.6.1, as the difference of total energies with and without a core hole, corrected on a surface for the hole's periodic images. Each functional takes the same structure, which r²SCAN+rVV10 in our DFT code relaxed, mostly from a learned potential's proposal. Each element's binding energies are tied to one measured line, so the functionals' agreement on their size shows little, and it's their changes between members that test them. The runs have a frozen core, and on our test molecules r²SCAN's 2p shifts of Al, Si, P and S were on average 6 to 7% larger than all-electron PySCF's, by up to 0.6 eV, and some metals' were off by as large a share or more. A small shift whose initial- and final-state parts nearly cancel can be off by a larger one. A member with unlike atoms of an element gives the sort that its note names. Unless the quantity names an element, that atom can be of another element from one member to the next, as the one that binds comes first. Outside metals each face has its own zero, its vacuum level, so a change of binding energy between faces includes that of their potentials, and spectra wouldn't show it as it stands. Members can differ in their site and coverage, and their own records have the known errors."], "members": [{"member": "β-Si₃N₄(0001) with 6.0 NH₂ and 6.0 NH per nm²", "note": "1s of O in Si(OEt)4 (which has no bond to the surface), bonded to C and Si; its sort is unchecked against measurements", "r²SCAN": 537.05, "HSE06": 537.02, "PBEsol": 537.11}, {"member": "hydroxylated α-Al₂O₃(0001), with 15.3 bridging OH per nm²", "note": "1s of O in Si(OEt)4 (which has no bond to the surface), bonded to C and Si; its sort is unchecked against measurements", "r²SCAN": 537.03, "HSE06": 537.0, "PBEsol": 537.09}, {"member": "hydroxylated monoclinic HfO₂(-111), with 2.3 terminal OH and 2.3 bridging OH per nm²", "note": "1s of O in Si(OEt)4, bonded to C and Si, and to Hf of the surface; its sort is unchecked against measurements", "r²SCAN": 536.75, "HSE06": 536.73, "PBEsol": 536.84}, {"member": "amorphous SiO₂ with 4.1 OH per nm²", "note": "1s of O in Si(OEt)4 (which has no bond to the surface), bonded to C and Si; its sort is unchecked against measurements", "r²SCAN": 537.92, "HSE06": 537.91, "PBEsol": 537.98}, {"member": "α-cristobalite SiO₂(101) with 4.9 single silanols per nm²", "note": "1s of O in Si(OEt)4 (which has no bond to the surface), bonded to C and Si; its sort is unchecked against measurements", "r²SCAN": 538.3, "HSE06": 538.28, "PBEsol": 538.38}, {"member": "amorphous SiO₂ with 4.1 Si–CH₃ per nm²", "note": "1s of O in Si(OEt)4 (which has no bond to the surface), bonded to C and Si; its sort is unchecked against measurements", "r²SCAN": 536.76, "HSE06": 536.73, "PBEsol": 536.81}, {"member": "α-cristobalite SiO₂(101) with 2.4 OSiMe₃ and 2.4 OH per nm²", "note": "1s of O in Si(OEt)4 (which has no bond to the surface), bonded to C and Si; its sort is unchecked against measurements", "r²SCAN": 537.24, "HSE06": 537.21, "PBEsol": 537.3}], "agreement": {"margin": 0.1, "all methods": {"on_each_member's_sign": {"agree": 7, "disagree": 0}, "on_each_pair's_order": {"agree": 19, "disagree": 0, "too_close_to_tell": 2}}, "HSE06 against r²SCAN": {"on_each_member's_sign": {"agree": 7, "disagree": 0}, "on_each_pair's_order": {"agree": 19, "disagree": 0, "too_close_to_tell": 2}, "mean_difference": -0.0243, "mean_absolute_difference_as_percent_of_the_mean_size": 0.0, "mean_absolute_difference_in_changes_between_members_as_percent_of_their_mean_size": 1.3}, "PBEsol against r²SCAN": {"on_each_member's_sign": {"agree": 7, "disagree": 0}, "on_each_pair's_order": {"agree": 19, "disagree": 0, "too_close_to_tell": 2}, "mean_difference": 0.0657, "mean_absolute_difference_as_percent_of_the_mean_size": 0.0, "mean_absolute_difference_in_changes_between_members_as_percent_of_their_mean_size": 2.2}}}, {"quantity": "C 1s binding energy from the clean face's vacuum level, in eV", "methods_and_checks": ["Plane-wave PAW DFT in VASP 6.6.1, as the difference of total energies with and without a core hole, corrected on a surface for the hole's periodic images. Each functional takes the same structure, which r²SCAN+rVV10 in our DFT code relaxed, mostly from a learned potential's proposal. Each element's binding energies are tied to one measured line, so the functionals' agreement on their size shows little, and it's their changes between members that test them. The runs have a frozen core, and on our test molecules r²SCAN's 2p shifts of Al, Si, P and S were on average 6 to 7% larger than all-electron PySCF's, by up to 0.6 eV, and some metals' were off by as large a share or more. A small shift whose initial- and final-state parts nearly cancel can be off by a larger one. A member with unlike atoms of an element gives the sort that its note names. Unless the quantity names an element, that atom can be of another element from one member to the next, as the one that binds comes first. Outside metals each face has its own zero, its vacuum level, so a change of binding energy between faces includes that of their potentials, and spectra wouldn't show it as it stands. Members can differ in their site and coverage, and their own records have the known errors."], "members": [{"member": "β-Si₃N₄(0001) with 6.0 NH₂ and 6.0 NH per nm²", "note": "1s of C in Si(OEt)4 (which has no bond to the surface), bonded to 2 H, O and C; its sort is unchecked against measurements", "r²SCAN": 291.03, "HSE06": 291.07, "PBEsol": 290.96}, {"member": "hydroxylated α-Al₂O₃(0001), with 15.3 bridging OH per nm²", "note": "1s of C in Si(OEt)4 (which has no bond to the surface), bonded to 2 H, O and C; its sort is unchecked against measurements", "r²SCAN": 291.15, "HSE06": 291.2, "PBEsol": 291.1}, {"member": "hydroxylated monoclinic HfO₂(-111), with 2.3 terminal OH and 2.3 bridging OH per nm²", "note": "1s of C in Si(OEt)4, bonded to 2 H, O and C; its sort is unchecked against measurements", "r²SCAN": 291.33, "HSE06": 291.38, "PBEsol": 291.31}, {"member": "amorphous SiO₂ with 4.1 OH per nm²", "note": "1s of C in Si(OEt)4 (which has no bond to the surface), bonded to 2 H, O and C; its sort is unchecked against measurements", "r²SCAN": 292.21, "HSE06": 292.26, "PBEsol": 292.16}, {"member": "α-cristobalite SiO₂(101) with 4.9 single silanols per nm²", "note": "1s of C in Si(OEt)4 (which has no bond to the surface), bonded to 2 H, O and C; its sort is unchecked against measurements", "r²SCAN": 292.44, "HSE06": 292.49, "PBEsol": 292.4}, {"member": "amorphous SiO₂ with 4.1 Si–CH₃ per nm²", "note": "1s of C in Si(OEt)4 (which has no bond to the surface), bonded to 2 H, O and C; its sort is unchecked against measurements", "r²SCAN": 290.98, "HSE06": 291.02, "PBEsol": 290.92}, {"member": "α-cristobalite SiO₂(101) with 2.4 OSiMe₃ and 2.4 OH per nm²", "note": "1s of C in Si(OEt)4 (which has no bond to the surface), bonded to 2 H, O and C; its sort is unchecked against measurements", "r²SCAN": 291.36, "HSE06": 291.4, "PBEsol": 291.28}], "agreement": {"margin": 0.1, "all methods": {"on_each_member's_sign": {"agree": 7, "disagree": 0}, "on_each_pair's_order": {"agree": 19, "disagree": 0, "too_close_to_tell": 2}}, "HSE06 against r²SCAN": {"on_each_member's_sign": {"agree": 7, "disagree": 0}, "on_each_pair's_order": {"agree": 19, "disagree": 0, "too_close_to_tell": 2}, "mean_difference": 0.0457, "mean_absolute_difference_as_percent_of_the_mean_size": 0.0, "mean_absolute_difference_in_changes_between_members_as_percent_of_their_mean_size": 0.9}, "PBEsol against r²SCAN": {"on_each_member's_sign": {"agree": 7, "disagree": 0}, "on_each_pair's_order": {"agree": 19, "disagree": 0, "too_close_to_tell": 2}, "mean_difference": -0.0529, "mean_absolute_difference_as_percent_of_the_mean_size": 0.0, "mean_absolute_difference_in_changes_between_members_as_percent_of_their_mean_size": 3.6}}}]}